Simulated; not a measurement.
{"formula": "SrYPuO6", "space_group": "P-31c", "property": "refractive index and optical absorption", "method": {"name": "r²SCAN by independent particles, moved to HSE06's gap, without excitons, local fields, phonons or spin–orbit coupling", "program": "dft", "known_error": "We have no test on magnets, and in our tests on 54 other crystals with direct gaps over 1.2 eV, it missed the refractive index measured below the gap by 3% on average."}, "notes": ["In a magnet one shift for all transitions is crude, and those within an ion's own shell, which colour many such crystals, are missing. With Pu, spin–orbit coupling could lower the edge by anything from almost nothing to about 1.2 eV, and no value from this spectrum is corrected for that. If p, d or f levels of Pu form a band edge, spin–orbit coupling mixes them, which can brighten a weak or forbidden transition, though not one that parity forbids, and can shrink the spread between polarisations. r²SCAN misplaces the f levels of Pu, so the transitions from or to them are unreliable.", "Spin–orbit coupling, which is left out, splits a partly filled f shell, and may change the gap and this spectrum markedly.", "The onsets share the error of HSE06's gap. We have no test on such magnets, and in our tests on four magnetic dioxides of actinides HSE06 missed the measured gap by 0.3 eV on average.", "The remaining notes are on the crystal's structure and ground state.", "A partly filled 5f shell has several states in r²SCAN, and a calculation can end in one that is up to 0.1 eV per atom above the lowest, with another gap and another ranking of the magnetic orders.", "r²SCAN puts the filled 5f levels of plutonium too high and the empty ones too low, so the real gap may be much wider than r²SCAN's, as it was by 1.5 to 2 eV in our tests of three dioxides.", "With spin–orbit coupling a gap in r²SCAN is usually too narrow, so it needn't be nearer the real one than the gap without.", "r²SCAN can choose the wrong magnetic order, or give one to a crystal that really has none."], "caution": "The crystal's structure or ground state is in some doubt; see the notes after the results.", "structure": {"cell": {"a": 5.77, "c": 10.027}, "sites": [["Sr", "2b", 0, 0, 0], ["Y", "2c", "1/3", "2/3", 0.25], ["Pu", "2d", "2/3", "1/3", 0.25], ["O", "12i", 0.0335, 0.3833, 0.6424]], "relaxed_in": "r²SCAN", "starting_structure": "a calculated one from the Alexandria database"}, "values": {"refractive_index_at_long_wavelengths": 2.06, "electronic_permittivity": 4.25, "refractive_index_at_589_nm": 2.15, "refractive_index_at_589_nm_by_polarisation": {"across c": 2.21, "along c": 2.03}, "birefringence_at_long_wavelengths": 0.162, "birefringence_at_589_nm": 0.184, "abbe_number": 14, "onset_of_direct_absorption_at_1_per_μm_eV": 3.35, "onset_above_band_gap_eV": 0.11, "onset_of_direct_absorption_at_10_per_μm_eV": 3.67, "direct_absorption_at_589_nm_per_μm": 0, "efficiency_of_an_ideal_solar_cell_0.5_μm_thick_by_direct_absorption_percent": 1.9}, "ground_state": {"method": "r²SCAN", "program": "dft", "energy_above_hull_meV_per_atom": 67, "magnetic_order": "ferromagnetic", "kind_of_order_is_decided_in_this_method": false}, "notes_on_the_results": {"notes": ["Every transition is moved up by 1.18 eV, which makes the least direct gap 3.30 eV, as in HSE06. The band gap in HSE06 is 3.24 eV, and without phonons nothing is absorbed between the two.", "The transition across r²SCAN's least direct gap, at Γ, is weak: its Kane energy 2|p|²/m is 0.08 eV, as a mean over polarisations (0.00 across c and 0.25 along c). The first transition at that point whose mean Kane energy is 1 eV or more lies 0.89 eV higher.", "Some polarisation reaches 1 per μm at 3.30 eV, and at 3.45 eV all of them do, a spread of 0.14 eV. By axis, it is first reached at 3.45 eV across c and 3.30 eV along c.", "Up to 10 eV, the mean ε₂, smoothed by 0.1 eV, has peaks of 4.0 at 4.2 eV, 5.1 at 6.3 eV and 5.3 at 7.0 eV.", "The remaining notes are on the crystal's structure and ground state.", "The ground state's moments on plutonium are the spins alone, without the orbital moments that spin–orbit coupling brings. The real moments on plutonium, and their order, may be quite different, or they may vanish.", "The magnetic order is undecided, since the lowest states are too close to rank with confidence.", "The gap depends on the order: in r²SCAN and on the same k-points, another state, with opposed spins and no net moment, has a gap that is 0.09 eV wider."]}, "run_times": {"this_property": ["HSE06 single point, 2 runs (18 atoms, 32 k-points, spin-polarised): 2.1 to 2.5 min each on 16 vCPUs (Intel Xeon).", "PBEsol+U single point, 2 runs (18 atoms, 12 k-points, spin-polarised): 16 to 18 s each on 4 vCPUs (Intel Xeon).", "PBEsol+U search for the lowest filling of the orbitals (18 atoms, 12 k-points, spin-polarised, light settings): 2.4 min on 4 vCPUs (Intel Xeon).", "r²SCAN single point with independent-particle optics, 2 runs (18 atoms, 196 k-points, spin-polarised): 36 s (1 k-point for the optics, 71 empty bands) and 8.4 min (104 empty bands, k·p interpolation between the k-points) on 16 vCPUs (Intel Xeon).", "Together these used 3.8 vCPU-hours."]}}